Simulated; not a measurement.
{"formula": "Sn3MoF9", "space_group": "Cc", "property": "relaxed structure and formation energy", "method": {"name": "r²SCAN+U (U = 2.7 eV on Mo)", "program": "dft", "known_error": "On oxides and halides with a U in our tests, it missed measured formation enthalpies by 0.03 eV per atom and volumes by 1% on average. Its competing phases and elements may have used any of our builds. Put on one zero, their energies agreed within 0.13 meV per atom in nine of ten, but about one magnetic run in fifty ended in another state."}, "notes": ["The values with spin–orbit coupling rest on a further run, with no atom moved and the spins started along c. All the others leave it out.", "The hull is built from a list of measured and predicted phases of these elements, in the same method. Most of those were relaxed by a learned potential and then loosely by DFT, which in a few left the potential's cell as it was.", "The energies of the metals with a U, and of O₂, F₂ and Cl₂, each have a shift that is fitted to measured formation enthalpies.", "In our tests on fluorides of Cr and Co, the method favoured the metal's higher valence by about 0.2 eV per metal atom, which bears on the energy above the hull.", "A label such as Sn1 counts that element's sites, in the structure's order.", "The formation energy is relative to grey Sn, Mo's fitted energy and F₂'s fitted energy.", "Our list of phases has no other structure of this formula, so none was compared.", "The gap in r²SCAN+U may be too narrow, but a U on Mo or W can also open a gap in a crystal that is really a metal.", "r²SCAN+U can choose the wrong magnetic order, or give one to a crystal that really has none."], "caution": "Some of these results are doubtful; see the notes after them.", "values": {"formation_energy_eV_per_atom": -2.498, "energy_above_hull_meV_per_atom": 38, "band_gap_eV": 3.22, "gap_is_direct": false, "least_direct_gap_eV": 3.23, "density_g_per_cm3": 4.0, "volume_Å3_per_atom": 19.87, "magnetic_order": "ferromagnetic", "kind_of_order_is_decided_in_this_method": false, "net_moment_μB_per_formula_unit": 3.0, "formation_energy_with_spin_orbit_eV_per_atom": -2.49, "band_gap_with_spin_orbit_eV": 3.2, "dimensions_of_bonding": 3, "is_polar": true, "nearest_neighbours_Å": {"Mo–F": 2.06, "Sn–F": 2.06}, "neighbours": {"Sn1, Sn2 and Sn3": "4 F at 2.06 to 2.29 Å [SnF₄, all to one side, with angles of 75 to 153°]", "Mo": "6 F at 2.06 to 2.10 Å [MoF₆ octahedron, angles 83 to 95°]", "F1, F3 and F8": "2 Sn at 2.06 to 2.24 Å (124 to 133° apart)", "F2, F4, F5, F6, F7 and F9": "1 Mo at 2.06 to 2.10 Å and 1 Sn at 2.09 to 2.29 Å (Mo–F–Sn 118 to 146°)"}, "shortest_distances_of_other_pairs_Å": {"Sn–Sn": 3.68, "Sn–Mo": 3.69}, "lowest_mixture_of_other_formulas": [{"formula": "SnF2", "space_group": "Pbcn", "share_of_atoms": 0.692, "formation_energy_eV_per_atom": -2.42, "structure_is_from": "our own calculations"}, {"formula": "MoF3", "space_group": "R-3c", "share_of_atoms": 0.308, "formation_energy_eV_per_atom": -2.795, "structure_is_from": "the Materials Project"}], "energy_above_that_mixture_meV_per_atom": 38}, "structure": {"cell": {"a": 11.619, "b": 7.524, "c": 12.498, "beta": 108.96}, "sites": [["Sn", "4a", 0, 0.2072, 0], ["Sn", "4a", 0.132, 0.1318, 0.3252], ["Sn", "4a", 0.4921, 0.1912, 1.0405], ["Mo", "4a", 0.3102, 0.5482, 0.678], ["F", "4a", 0.0386, 0.2693, 0.1743], ["F", "4a", 0.2006, 0.2767, 0.0618], ["F", "4a", 0.0737, 0.0518, 0.5492], ["F", "4a", 0.1605, 0.379, 0.6569], ["F", "4a", 0.2696, 0.3208, 0.3062], ["F", "4a", 0.3558, 0.4286, 0.548], ["F", "4a", 0.4617, 0.2962, 0.1964], ["F", "4a", 0.6008, 0.1644, 0.9224], ["F", "4a", 0.4302, 0.3994, 0.8066]], "relaxed_in": "r²SCAN+U (U = 2.7 eV on Mo)", "before_relaxation": {"source": "a calculated one from the Alexandria database", "space_group": "Cc", "cell": {"a": 12.657, "b": 7.147, "c": 12.482, "beta": 112.46}, "sites": [["Sn", "4a", 0, 0.2155, 0], ["Sn", "4a", 0.1347, 0.281, 0.3661], ["Sn", "4a", 0.3177, 0.2309, 0.9393], ["Mo", "4a", 0.3182, 0.498, 0.6862], ["F", "4a", 0.0754, 0.2119, 0.1863], ["F", "4a", 0.1789, 0.3823, 0.0459], ["F", "4a", 0.1955, 0.0014, 0.4153], ["F", "4a", 0.2268, 0.2894, 0.7301], ["F", "4a", 0.2934, 0.332, 0.3151], ["F", "4a", 0.3448, 0.3311, 0.5571], ["F", "4a", 0.4079, 0.2886, 0.1417], ["F", "4a", 0.4423, 0.0015, 0.9731], ["F", "4a", 0.4569, 0.3778, 0.8275]]}}, "notes_on_the_results": {"notes": ["DFT reaches this structure both by itself and after a learned potential has taken the relaxation's first steps. No distortion of lower symmetry was looked for, except any that an order of spins or orbitals brings, so the crystal may be unstable against one.", "The lowest orders that were compared lie within 1 meV per magnetic atom of each other, so in this method the crystal would order only below about 10 K, if at all, unless other pairs of spins couple more strongly.", "The crystal's relaxation moved far from the starting structure.", "Through its 4 F, each Sn shares corners with 2 Sn (Sn–F–Sn 124 to 133°) and 2 Mo. Through its 6 F, Mo shares corners with 6 Sn.", "The SnF₂ in the mixture lies 4 meV per atom below a measured form, which is in space group C2/c (COD 1523455).", "The magnetic order is undecided, since the lowest states are too close to rank with confidence.", "Occupations of the d shells' natural orbitals, out of 1 for each spin, with U = 2.7 eV on Mo: Mo, majority 0.98 × 3, 0.23, 0.22 and minority 0.20, 0.19, 0.08 × 3.", "The band gap runs from the top of the valence bands at the zone-boundary point k = (0.5, 0.5, 0) in the majority spin to the bottom of the conduction bands at the zone-boundary point k = (1, 0, 0) in the other. The least direct gap within one spin lies at Γ. Here k is in the reciprocal axes of the conventional cell."]}, "run_times": {"relaxation_and_ground_state": ["The learned potential PET-MAD, first guess at the structure, which DFT may not use (26 atoms): 18 s on 4 vCPUs (AMD EPYC).", "r²SCAN+U single point, 18 runs (spin-polarised): from 14 s (26 atoms, 15 k-points, light settings) to 3.2 min (104 atoms, 24 k-points) on 16 vCPUs (AMD EPYC), summing to 11 min.", "r²SCAN+U single point, 5 runs (26 atoms, light settings): from 23 s (15 k-points) to 30 s (18 k-points, spin-polarised) on 4 vCPUs (AMD EPYC), summing to 2.1 min.", "r²SCAN+U relaxation, 4 runs (26 atoms, spin-polarised): from 17 s (15 k-points, 2 steps) to 1.7 min (24 k-points, 22 steps) on 16 vCPUs, summing to 3.8 min.", "r²SCAN+U single point with band energies, 4 runs (26 atoms, spin-polarised): from 27 s (15 k-points, bands at 11 k-points) to 67 s (96 k-points, bands at 54 k-points) on 16 vCPUs (AMD EPYC), summing to 3.4 min.", "r²SCAN+U+SOC single point with band energies (26 atoms, 15 k-points, bands at 11 k-points): 41 s on 16 vCPUs (AMD EPYC).", "Together these used 5.2 vCPU-hours."]}}